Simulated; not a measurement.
{"series": "Ta through monolayer 1H-MoS₂ with two S vacancies, one in each face and as close as they can be, under biaxial tension", "what_changes": "the strain", "about": "These values are gathered from the members' own records, and the series may have further members that aren't given here. A pair of members is compared in the methods that have both. The methods disagree on it if two put it in opposite orders, each by more than any stated margin, and it's otherwise too close to tell if one is within that margin. Signs are counted likewise. A percentage is null where the mean size is within the margin. Agreement between methods doesn't show that they're right.", "quantities": [{"quantity": "the barrier for one neutral atom to pass through, from where it lands on the upper face (0 where it falls into the opening; a low one can hide a deep trap, as it leaves out the energy to get away), in eV", "methods_and_checks": ["Plane-wave PAW DFT in our DFT code, on a neutral, free-standing sheet. r²SCAN+rVV10 (in TaS₂ and NbS₂, rev-vdW-DF2) relaxed the minima and paths, which the learned potential PET-MAD-S 1.6 proposed, and the other functionals are single points at its structures. The barriers are unchecked, as we found no measured one for a metal's passage through a known opening. Against related measurements, mostly on supported sheets or bulk crystals, r²SCAN+rVV10 missed two of our marks. Taking a top under the free atom's energy plus 0.3 eV as passable, it gave 4 of 5 reported outcomes (3 of them inferred with DFT's help), but not the only one that was blocked, Au at bilayer silica. For K on graphene it gave a binding 46% (0.46 eV) stronger, and a height just over 7% lower, than those on graphite, against marks of 25% and 7%. It met our marks on 6 bond lengths in graphene's holes (1.2% off on average; 4 are EXAFS fits of N-doped carbon powders) and on adatoms' sites and magnetism (5 of 6 right, but not Co's site). The search can miss a lower path or minimum. A second one, with other random starts and twice the effort, moved 5 of 58 random cases' barriers by over 0.1 eV: one down by 0.4 eV (53%), and four up by 8 to 14%. Another learned potential led DFT to a barrier over 0.1 eV lower in 2 of 27 (by 4 to 5%), and to such a deeper minimum in 1 of 28 (by 7% of its binding). Cells about twice as large moved 10 barriers by 0.05 eV on average (1.5% of their mean, but 45% of the smallest), and their binding energies by up to 7%, though the cases that depend most on the k-mesh weren't among them. In 4 cases VASP, on the same structures, differed by up to 0.02 eV in the barrier (at most 8%) and up to 0.13 eV in the binding energy (29% of that one)."], "members": [{"member": "0%", "r²SCAN+rVV10": 3.59, "HSE06+rVV10": 3.31, "rev-vdW-DF2": 3.6, "RPBE": 3.81}, {"member": "2%", "r²SCAN+rVV10": 2.6, "HSE06+rVV10": 2.35, "rev-vdW-DF2": 2.59, "RPBE": 2.75}, {"member": "4%", "note": "In r²SCAN+rVV10 the opening holds the atom 3.8 eV more tightly than the perfect sheet does, so getting away costs more than passing.", "r²SCAN+rVV10": 1.82, "HSE06+rVV10": 1.57, "rev-vdW-DF2": 1.82, "RPBE": 1.96}, {"member": "6%", "r²SCAN+rVV10": 1.31, "HSE06+rVV10": 1.15, "rev-vdW-DF2": 1.24, "RPBE": 1.46}], "agreement": {"margin": 0.1, "all methods": {"on_each_member's_sign": {"agree": 4, "disagree": 0}, "on_each_pair's_order": {"agree": 6, "disagree": 0}}, "HSE06+rVV10 against r²SCAN+rVV10": {"on_each_member's_sign": {"agree": 4, "disagree": 0}, "on_each_pair's_order": {"agree": 6, "disagree": 0}, "mean_difference": -0.235, "mean_absolute_difference_as_percent_of_the_mean_size": 10.1, "mean_absolute_difference_in_changes_between_members_as_percent_of_their_mean_size": 4.7}, "rev-vdW-DF2 against r²SCAN+rVV10": {"on_each_member's_sign": {"agree": 4, "disagree": 0}, "on_each_pair's_order": {"agree": 6, "disagree": 0}, "mean_difference": -0.0175, "mean_absolute_difference_as_percent_of_the_mean_size": 1.0, "mean_absolute_difference_in_changes_between_members_as_percent_of_their_mean_size": 3.3}, "RPBE against r²SCAN+rVV10": {"on_each_member's_sign": {"agree": 4, "disagree": 0}, "on_each_pair's_order": {"agree": 6, "disagree": 0}, "mean_difference": 0.165, "mean_absolute_difference_as_percent_of_the_mean_size": 7.1, "mean_absolute_difference_in_changes_between_members_as_percent_of_their_mean_size": 3.1}}}, {"quantity": "the atom's binding energy in the deepest minimum that was found at the opening with the sheet's atoms in their places, from the free atom (positive where it binds), in eV", "methods_and_checks": ["Plane-wave PAW DFT in our DFT code, on a neutral, free-standing sheet. r²SCAN+rVV10 (in TaS₂ and NbS₂, rev-vdW-DF2) relaxed the minima and paths, which the learned potential PET-MAD-S 1.6 proposed, and the other functionals are single points at its structures. The barriers are unchecked, as we found no measured one for a metal's passage through a known opening. Against related measurements, mostly on supported sheets or bulk crystals, r²SCAN+rVV10 missed two of our marks. Taking a top under the free atom's energy plus 0.3 eV as passable, it gave 4 of 5 reported outcomes (3 of them inferred with DFT's help), but not the only one that was blocked, Au at bilayer silica. For K on graphene it gave a binding 46% (0.46 eV) stronger, and a height just over 7% lower, than those on graphite, against marks of 25% and 7%. It met our marks on 6 bond lengths in graphene's holes (1.2% off on average; 4 are EXAFS fits of N-doped carbon powders) and on adatoms' sites and magnetism (5 of 6 right, but not Co's site). The search can miss a lower path or minimum. A second one, with other random starts and twice the effort, moved 5 of 58 random cases' barriers by over 0.1 eV: one down by 0.4 eV (53%), and four up by 8 to 14%. Another learned potential led DFT to a barrier over 0.1 eV lower in 2 of 27 (by 4 to 5%), and to such a deeper minimum in 1 of 28 (by 7% of its binding). Cells about twice as large moved 10 barriers by 0.05 eV on average (1.5% of their mean, but 45% of the smallest), and their binding energies by up to 7%, though the cases that depend most on the k-mesh weren't among them. In 4 cases VASP, on the same structures, differed by up to 0.02 eV in the barrier (at most 8%) and up to 0.13 eV in the binding energy (29% of that one)."], "members": [{"member": "0%", "r²SCAN+rVV10": 6.48, "HSE06+rVV10": 6.82, "rev-vdW-DF2": 6.42, "RPBE": 5.45}, {"member": "2%", "r²SCAN+rVV10": 6.93, "HSE06+rVV10": 7.34, "rev-vdW-DF2": 6.83, "RPBE": 5.85}, {"member": "4%", "r²SCAN+rVV10": 7.46, "HSE06+rVV10": 7.96, "rev-vdW-DF2": 7.29, "RPBE": 6.3}, {"member": "6%", "r²SCAN+rVV10": 8.11, "HSE06+rVV10": 8.67, "rev-vdW-DF2": 7.83, "RPBE": 6.83}], "agreement": {"margin": 0.1, "all methods": {"on_each_member's_sign": {"agree": 4, "disagree": 0}, "on_each_pair's_order": {"agree": 6, "disagree": 0}}, "HSE06+rVV10 against r²SCAN+rVV10": {"on_each_member's_sign": {"agree": 4, "disagree": 0}, "on_each_pair's_order": {"agree": 6, "disagree": 0}, "mean_difference": 0.453, "mean_absolute_difference_as_percent_of_the_mean_size": 6.2, "mean_absolute_difference_in_changes_between_members_as_percent_of_their_mean_size": 13.8}, "rev-vdW-DF2 against r²SCAN+rVV10": {"on_each_member's_sign": {"agree": 4, "disagree": 0}, "on_each_pair's_order": {"agree": 6, "disagree": 0}, "mean_difference": -0.152, "mean_absolute_difference_as_percent_of_the_mean_size": 2.1, "mean_absolute_difference_in_changes_between_members_as_percent_of_their_mean_size": 13.5}, "RPBE against r²SCAN+rVV10": {"on_each_member's_sign": {"agree": 4, "disagree": 0}, "on_each_pair's_order": {"agree": 6, "disagree": 0}, "mean_difference": -1.14, "mean_absolute_difference_as_percent_of_the_mean_size": 15.7, "mean_absolute_difference_in_changes_between_members_as_percent_of_their_mean_size": 15.3}}}]}